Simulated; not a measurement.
{"material": "amorphous Si₈₃Al₁₇ oxynitride with 5% N", "nominal_atomic_percent": {"Al": 5.93, "N": 3.26, "O": 61.88, "Si": 28.94}, "how_its_cells_were_made": "The learned potential PET-MAD-S 1.6 cooled 6 melts of about 100 atoms (starting temperature 4000 to 4500 K) at 88 to 99 K/ps, with its pressure corrected to DFT's, to 45% of their starting temperature, and then to 300 K in a few ps. VASP, in r²SCAN+rVV10 without spin, then relaxed each glass's atoms and volume at 0 K. Springs kept the hot anions from pairing. So fast a quench leaves more disorder than a real glass has, and the composition may really crystallise or unmix.", "cells": 6, "density": {"method": "The volume that VASP's r²SCAN+rVV10 gave after the learned potential's quench.", "known_error": "It was 4% from the measured density (root mean square) in 45 oxide glasses and dense films.", "g_per_cm3": 2.42}, "thermal_conductivity": {"method": "Calculated by the harmonic theory of Allen and Feldman, in r²SCAN+rVV10 without spin, by our plane-wave PAW DFT code. That relaxed each cell's atoms again at its volume, to 0.003 eV/Å, and found its force constants by perturbation theory, at 500 eV and Γ. They were interpolated to 4×4×4 wavevectors, with the long-ranged forces of the Born charges. A mode's diffusivity sums its couplings to the others by the heat flux, and we gave that sum's delta function a Gaussian's standard deviation of 1.5 to 1.6 meV, which is four spacings of the lower half of the modes. The modes have Bose–Einstein statistics, and the structure is frozen at every temperature. Anharmonicity, the long free paths of sound waves, any electrons' heat and a film's interfaces are left out.", "known_error": "It usually reads low, and it failed its check on films. For about 55 bulk oxide glasses at room temperature, it gave a median 0.8 of the measured value, and 0.65 to 1.1 for eight in ten. About a quarter of those were measured as diffusivities, which we multiplied by our own heat capacities. For 19 oxide and nitride films the median was 0.8 too, but that range was 0.5 to 1.6, and it predicted the changes between one laboratory's films no better than assuming none. In–Zn and In–Ga–Zn oxides read 0.45 to 0.75, and no oxide of Hf or Zr could be checked. Other temperatures are nearly unchecked, and the cold values can be much lower still, as Si₃N₄'s was at 100 K.", "numerical_tests": "In tests on three to fourteen oxide cells each, other k-points, a higher cutoff or HSE06 moved the value at 300 K by under 2%. Twice the atoms moved Al₂O₃'s by 2%, and SiO₂'s by −1 ± 8%. VASP's force constants, with our own sum, agreed within 3% in two cells.", "at_300_k_w_per_m_k": 0.963, "its_standard_error_over_the_cells": 0.03, "by_cell_at_300_k_w_per_m_k": {"1": 0.998, "2": 1.02, "3": 0.981, "4": 1.0, "5": 0.929, "6": 0.85}, "thermal_diffusivity_at_300_k_mm2_per_s": 0.537, "by_temperature_w_per_m_k": {"100 K": 0.451, "150 K": 0.647, "200 K": 0.786, "250 K": 0.887, "300 K": 0.963, "400 K": 1.07, "500 K": 1.13, "600 K": 1.18}}, "minimum_thermal_conductivity": {"method": "Cahill and Pohl's formula, for comparison, with the speeds of sound from Voigt's averages of VASP's r²SCAN+rVV10 elastic constants. For those a learned potential proposed how the ions follow a strain.", "known_error": "For about 75 oxides and nitrides, the value at 300 K was a median 1.0 times the measured one, and 0.7 to 1.6 for eight in ten. Such cells' Young's moduli average about a fifth under the measured ones, so the speeds are probably a tenth low.", "longitudinal_and_transverse_speeds_km_per_s": [6.42, 3.79], "at_300_k_w_per_m_k": 1.1, "at_high_temperature_w_per_m_k": 1.4}, "thermodynamics": {"method": "Our harmonic sums over the same r²SCAN+rVV10 modes of our DFT code, at constant volume.", "known_error": "They weren't checked against measurements. They leave out anharmonicity, expansion, the glass transition and the configurational entropy.", "heat_capacity_j_per_g_k": {"100 K": 0.252, "150 K": 0.406, "200 K": 0.537, "250 K": 0.647, "300 K": 0.74, "400 K": 0.881, "500 K": 0.976, "600 K": 1.04}, "vibrational_entropy_at_300_k_j_per_k_and_mole_of_atoms": 13.6, "zero_point_energy_mev_per_atom": 103.0}, "vibrations": {"method": "Our sums over the same harmonic r²SCAN+rVV10 modes and Allen–Feldman diffusivities of our DFT code, with the cells pooled. A participation ratio is 1 where all atoms share a mode's energy equally.", "known_error": "They weren't checked against measurements. In four cells of various glasses, VASP's wavenumbers agreed within about 5 cm⁻¹ (root mean square). So small a cell describes the lowest band poorly, and overstates a localised mode's participation ratio.", "columns": ["per cent of the modes", "their mean diffusivity in mm²/s", "per cent of the conductivity at 300 K", "their mean participation ratio at Γ", "per cent of the infrared intensity at Γ, by the Born charges of every cell"], "by_wavenumber_per_cm": {"0 to 100": [4.9, 0.993, 14.9, 0.48, 0.1], "100 to 200": [11.4, 0.769, 26.2, 0.51, 0.4], "200 to 300": [12.5, 0.633, 21.9, 0.48, 1.6], "300 to 400": [13.4, 0.489, 16.2, 0.49, 4.9], "400 to 500": [11.7, 0.354, 9.0, 0.46, 9.5], "500 to 600": [6.3, 0.305, 3.5, 0.37, 3.8], "600 to 700": [5.6, 0.357, 2.9, 0.36, 4.5], "700 to 800": [7.3, 0.291, 2.5, 0.3, 7.3], "800 to 900": [6.6, 0.168, 1.1, 0.22, 7.9], "900 to 1000": [3.3, 0.085, 0.2, 0.08, 13.0], "1000 to 1100": [8.1, 0.16, 0.7, 0.18, 29.2], "1100 to 1200": [7.2, 0.268, 0.8, 0.22, 15.7], "1200 to 1300": [1.9, 0.23, 0.1, 0.1, 1.8], "1300 to 1400": [0.1, 0.125, 0.0, 0.02, 0.2]}}, "dielectric_response": {"method": "Perturbation theory in r²SCAN+rVV10 by our DFT code, on a shifted 2×2×2 mesh, with the ions' part from the harmonic modes at Γ. One soft mode can dominate that part in a cell, so these are medians over every cell.", "known_error": "These weren't themselves checked against measurements. In 356 oxide cells both constants were a median 2% above those of a method in VASP, whose static constant erred by about 25% against measured oxides. That one was 1.6 to 1.8 times too high for five of nine films with much La or Zr, and only 0.4 to 0.6 of the four highest measured constants, those of Nb₂O₅, SrTa₂O₆, LaLuO₃ and a bismuth borate.", "electronic_dielectric_constant": 2.37, "static_dielectric_constant": 4.87, "mean_born_charges_e": {"Al": 2.71, "N": -1.96, "O": -1.66, "Si": 3.21}}, "run_times": ["r²SCAN+rVV10 relaxation, perturbation theory with a field and Allen–Feldman sums in our DFT code, 6 runs (98 to 103 atoms): 316 to 468 s each on 16 vCPUs (AMD EPYC)."]}